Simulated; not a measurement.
{"formula": "Ag2GeSe2S", "space_group": "Cmc2_1", "property": "Pockels effect", "method": {"name": "r²SCAN perturbation theory for χ⁽²⁾, the Raman tensors and the Born charges, and r²SCAN+rVV10 finite displacements for the vibrations at Γ, in a clamped cell at 0 K and at low optical frequency", "program": "Our DFT code, with our own scripts for combining those by Veithen, Gonze and Ghosez's formula", "known_error": "In our tests on three crystals whose gaps in r²SCAN are under 1.5 eV, CdSe's r was 0.9 times the measured one, GaAs's 1.4 times, and CuCl's had the wrong sign."}, "notes": ["r is in Voigt's notation, with x, y and z along a, b and c. Symmetry gives the entries that aren't listed, and all change sign in the inverted crystal.", "Each largest value is over all polarisations of the light and directions of the field. The field's sense, which isn't given, is the one that makes r positive, and its parts' signs follow that.", "A field E changes the refractive index n by −n³rE/2.", "The remaining notes are on the crystal's structure and ground state.", "r²SCAN+rVV10 puts Cu's and Ag's filled d levels too high, so such a compound's gap is typically 0.6 to 1.1 eV too narrow, and can close."], "structure": {"cell": {"a": 12.096, "b": 7.22, "c": 6.564}, "sites": [["Ag", "8b", 0.1376, 0.1498, 0], ["Ge", "4a", 0, 0.3439, 0.475], ["Se", "8b", 0.1633, 0.1955, 0.3924], ["S", "4a", 0, 0.3657, 0.8344]], "relaxed_in": "r²SCAN+rVV10", "starting_structure": "a calculated one from the Alexandria database"}, "values": {"largest_r_pm_per_V": 8.02, "largest_n3r_pm_per_V": 223, "largest_n3r_over_the_permittivity_along_the_field_pm_per_V": 16.9, "of_the_largest_r": {"light_polarised": "along c", "field": "along c", "electrons_part_pm_per_V": 4.6, "ions_part_pm_per_V": 3.42, "clamped_permittivity_along_the_field": 13.2, "vibrations_that_give_most": [{"frequency_cm-1": 151, "part_pm_per_V": 3.08, "kinetic_energy": "65% on Se, 23% on Ag and 11% on Ge"}, {"frequency_cm-1": 27, "part_pm_per_V": 0.66, "kinetic_energy": "66% on Ag and 27% on Se"}, {"frequency_cm-1": 249, "part_pm_per_V": -0.51, "kinetic_energy": "47% on Se, 36% on S and 16% on Ge"}]}, "r_pm_per_V": {"r33": -8.02, "r51": 5.71, "r23": 5.55, "r13": 5.3, "r42": 4.05}, "electrons_parts_pm_per_V": {"r33": -4.6, "r51": 3.32, "r23": 3.83, "r13": 3.69, "r42": 3.45}, "ions_parts_pm_per_V": {"r33": -3.42, "r51": 2.39, "r23": 1.72, "r13": 1.61, "r42": 0.59}, "refractive_indices_for_light_polarised": {"along a": 2.876, "along b": 2.878, "along c": 3.032}}, "ground_state": {"method": "r²SCAN+rVV10", "program": "our DFT code", "energy_above_hull_meV_per_atom": 31, "magnetic_order": "none"}, "repeats": [{"of": "the Pockels tensor", "report": ["Pockels effect: not repeated. The semilocal gap is under 1.8 eV, which is too narrow for the k-points that we allow in ABINIT."]}], "notes_on_the_results": {"notes": ["The electrons' response keeps r²SCAN's own gap, which is about 0.5 eV on its k-mesh, though a mesh can miss the band edges. The cell is clamped, as above its acoustic resonances, so the part that a piezoelectric strain adds is left out.", "The product n³r is largest for about the same light and field as r.", "The ratio of n³r to the clamped permittivity along the field is largest for about the same light and field as r."]}, "run_times": {"this_property": ["Our DFT code, r²SCAN DFPT Raman tensors and χ⁽²⁾ with their ground state (12 atoms, 4×4×4 k-mesh, 252-point k-mesh for the density and further k-points of its own for the field's response): 23 min on 16 vCPUs (Intel Xeon).", "Our DFT code, r²SCAN+rVV10 finite-difference Γ-point phonons with their ground state (12 atoms, 120 k-points): 3.8 min on 16 vCPUs (AMD EPYC).", "Our DFT code, r²SCAN DFPT permittivity and Born charges with their ground state (12 atoms, 120 k-points, further k-points of its own for the field's response): 2.2 min on 16 vCPUs (AMD EPYC).", "Together these used 7.7 vCPU-hours."]}}